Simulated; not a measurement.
{"formula": "La4Zn2Ga", "space_group": "R-3m", "property": "optical response and colour of a metal", "method": {"name": "r²SCAN", "program": "dft", "known_error": "In our tests on 21 metals, its reflectance near 633 nm missed the measured one by 4 percentage points in the median, but by 19 to 28 in copper, TiN and AuAl₂, and in an earlier test by 38 in VN."}, "notes": ["The spectrum is that of independent particles, without local fields or spin–orbit coupling. The free electrons' damping isn't calculated, but taken as 0.1 eV. The transitions between bands are smeared by 0.1 eV, and their lifetimes, which would smooth peaks and dips, are left out.", "A reflectance is a flat surface's at normal incidence, and the colour is that of its mirror reflection in daylight. They and ε are means over polarisations. The film is free-standing and has that mean ε, and the sunlight is AM1.5G. The sphere is far smaller than the wavelength, and a value for a range is a mean over photon energy. The dip is the lowest clear local minimum from 390 to 750 nm, and its place is only rough.", "r²SCAN misplaces the f levels of La, so the transitions from or to them are unreliable.", "The lowest plasmon is taken as the first energy at which ε₁ rises through zero with an ε₂ under 2, or under 5 if that zero is sharp. The strongest peak of energy loss can lie far higher. Over 8 eV ε₁ often grazes zero, so the plasmon can be many eV wide, and another zero could have counted. Its energy hasn't been tested against measurement."], "structure": {"cell": {"a": 5.253, "c": 25.424}, "sites": [["La", "6c", 0, 0, 0.1281], ["La", "6c", 0, 0, 0.3801], ["Zn", "6c", 0, 0, 0.2525], ["Ga", "3a", 0, 0, 0]], "relaxed_in": "r²SCAN", "starting_structure": "a calculated one from the Alexandria database"}, "values": {"unscreened_plasma_energy_of_free_electrons_eV": 2.68, "least_unscreened_plasma_energy_over_polarisations_eV": 2.51, "polarisation_of_plasmon_and_onset": "none, as they are those of the mean ε", "lowest_plasmon_eV": 11.74, "interband_onset_eV": null, "reflectance_percent": {"450 nm": 63, "550 nm": 57, "633 nm": 60, "650 nm": 61}, "permittivity_at_633_nm": {"ε1": -6.1, "ε2": 20}, "dip_in_reflectance": {"wavelength_nm": 550, "reflectance_percent": 57}, "interband_ε2": {"0.5 eV": 88, "0.75 eV": 44, "1 eV": 29, "1.25 eV": 30, "1.5 eV": 29, "2 eV": 19, "3 eV": 9.3, "5 eV": 4.9}, "plasmonic_quality_−ε1/ε2_at_633_nm": 0.31, "colour_CIELAB": {"L*": 81, "a*": 2, "b*": -3, "C*": 4}, "sunlight_absorbed_by_an_opaque_piece_percent": 38, "daylight_through_a_10_nm_film_percent": 24, "width_of_hyperbolic_range_eV": 0.0, "absorption_of_a_small_sphere_in_water_um2_per_um3": {"400 to 700 nm": 18, "700 to 1350 nm": 5.1}, "mean_interband_ε2_from_800_to_2500_nm": 39}, "ground_state": {"method": "r²SCAN", "program": "dft", "energy_above_hull_meV_per_atom": 97, "magnetic_order": "none"}, "notes_on_the_results": {"notes": ["The free electrons' plasma energy is 2.68 eV (2.8 across c and 2.5 along c). The mean ε₁ first rises through zero at 1.14 eV, but with an ε₂ of 27 that is too damped to count as a plasmon. The lowest zero that is sharp, or has little loss, is the plasmon at 11.74 eV.", "Up to 8 eV, the mean ε₂ of the transitions between bands has a local peak of 7.5 at 4.4 eV. It is already over 1 at 0.3 eV, the lowest energy that is looked at, so no onset is given. A clear window, in which it stays under 1 just above the plasmon, is looked for only where the plasmon lies under 5 eV.", "The absorption of a small sphere of it in water has no strong, clear peak between 0.5 and 5 eV, but rises to 105 μm² per μm³ by 5 eV. The sphere's plasmon needs ε₁ near −3.5 and a small ε₂.", "From 1.25 eV to 1.34 eV, ε₁ is negative for one polarisation and positive for another. But to count as hyperbolic it has to be larger in size than ε₂ in both, and no such range is 0.05 eV wide. Within that stretch it comes nearest at 1.29 eV, where ε is 1.4 + 31i across c and −1.2 + 32i along c."]}, "run_times": {"this_property": ["r²SCAN single point with independent-particle optics (7 atoms, 320 k-points, 146 bands, k·p interpolation between the k-points): 88 s on 4 vCPUs (Intel Xeon)."]}}